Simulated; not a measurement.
{"material": "amorphous Y₀.₉Hf₀.₁O₁.₅₅ on InAs", "family": "amorphous insulators on silicon, germanium and other cubic channels", "design": {"channel": "InAs", "host": "Y", "guest": "Hf", "share": 0.1, "nitrogen": 0}, "what": "one cell of amorphous Y₀.₉Hf₀.₁O₁.₅₅", "formula": "Hf4Y36O62", "method": "Quenched from the melt with the learned potential PET-MAD, which also gave the vibrations, and relaxed with its cell in r²SCAN (our DFT code). The gap with vibrations is from one snapshot, so its difference from the gap at rest is noisy. A gap is at Γ. It passes over one filled level for every 20 anions, and up to as many empty ones that are spread over fewer than ten atoms. The optical permittivity is from r²SCAN in VASP.", "check_against_measurements": {"summary": "This method failed its check, against internal photoemission from one group on 12 channels and photoemission from seven groups on silicon. Between channels, a change in the insulator's conduction edge over the channel's valence edge was 0.68 eV off (root mean square), where 0.5 was allowed and predicting no change gives 0.70. A change of insulator was 0.69 eV off for electrons, against 0.64, and 0.87 for holes, against 0.92. Without silica, both were about twice as far off as predicting no change. Against internal photoemission, the conduction edges of insulators other than silica lay 0.5 eV too low on silicon, on average, and 0.5 eV too high on germanium. Barriers for holes were 0.7 eV too high on average, and Al₂O₃'s and HfO₂'s on silicon 0.9 to 2.3 eV too high. Nine of the alloy channels weren't compared, SiGe among them. The channel's gap, which the barrier for electrons subtracts, is unchecked, as are the density, the permittivity and the bonds.", "properties": {}}, "caveats": ["By our own rule, a cell is partly crystallised if its cations' strongest Bragg peak is over half a perfect crystal's. Glassy ones have 0.15 to 0.4 of it, and some lie between.", "The hybrid's gaps of these glasses can miss those of real films by about 2 eV either way. Silica's is 9.9 eV against a measured 8.9 (Afanas'ev and Stesmans, 2000)."], "quench_ps": 13.8, "partly_crystallised": false, "density_g_cm3": 5.397, "optical_permittivity_zz": 3.869, "gap_ev": {"r2scan": 3.942, "hse06": 4.931, "dielectric_dependent_pbe0": 5.741, "dielectric_dependent_pbe0_with_vibrations": 5.717}, "cations": {"Hf": {"anions_around": 6.0, "median_bond_angstrom": 2.08}, "Y": {"anions_around": 6.083, "median_bond_angstrom": 2.288}}, "largest_force_left_ev_angstrom": 0.02, "structure_from_learned_potential": {"lattice_angstrom": [[11.482, 0.0, 0.0], [0.0, 11.482, 0.0], [0.0, 0.0, 11.482]], "sites_fractional": [["Y", 0.1555, 0.4632, 0.8993], ["O", 0.5312, 0.6934, 0.7087], ["Y", 0.8397, 0.4708, 0.0071], ["O", 0.8313, 0.323, 0.3264], ["Y", 0.5345, 0.8875, 0.0683], ["O", 0.4762, 0.7648, 0.2265], ["O", 0.9559, 0.3636, 0.6333], ["O", 0.3456, 0.8851, 0.0215], ["O", 0.5195, 0.7152, 0.9831], ["Y", 0.9112, 0.5386, 0.7247], ["Hf", 0.9896, 0.7219, 0.9583], ["Y", 0.1626, 0.7274, 0.6944], ["O", 0.9977, 0.5696, 0.073], ["O", 0.6039, 0.9482, 0.6524], ["Y", 0.8502, 0.2573, 0.765], ["O", 0.8646, 0.0698, 0.4263], ["O", 0.8093, 0.0567, 0.7014], ["Y", 0.3556, 0.7489, 0.3718], ["Y", 0.8601, 0.9648, 0.0016], ["O", 0.5193, 0.7839, 0.4684], ["O", 0.9594, 0.8643, 0.8632], ["O", 0.6231, 0.2456, 0.0651], ["Y", 0.4343, 0.8711, 0.6327], ["Y", 0.3992, 0.5535, 0.6662], ["Y", 0.5652, 0.3617, 0.9215], ["O", 0.0366, 0.6215, 0.5837], ["Y", 0.0823, 0.1783, 0.9947], ["Y", 0.195, 0.9411, 0.1447], ["O", 0.0645, 0.8775, 0.6088], ["O", 0.6469, 0.5195, 0.9779], ["O", 0.3927, 0.2652, 0.2825], ["O", 0.742, 0.4307, 0.7444], ["O", 0.5413, 0.4859, 0.2799], ["O", 0.3019, 0.8456, 0.7874], ["Y", 0.9142, 0.2451, 0.4793], ["Hf", 0.3174, 0.0027, 0.8887], ["O", 0.4044, 0.3301, 0.0114], ["Hf", 0.6253, 0.3492, 0.6386], ["Y", 0.1574, 0.6433, 0.1736], ["Y", 0.9442, 0.9803, 0.2758], ["Y", 0.3137, 0.4039, 0.1526], ["O", 0.0316, 0.5686, 0.3013], ["Y", 0.0005, 0.3918, 0.2307], ["O", 0.074, 0.3527, 0.4129], ["O", 0.7465, 0.2435, 0.5703], ["Y", 0.1462, 0.5347, 0.4502], ["Y", 0.0001, 0.0091, 0.7462], ["Y", 0.5896, 0.6178, 0.1446], ["Y", 0.3307, 0.7113, 0.942], ["O", 0.6044, 0.0551, 0.4292], ["O", 0.9239, 0.8106, 0.0992], ["O", 0.963, 0.396, 0.87], ["O", 0.2882, 0.4329, 0.5494], ["O", 0.4145, 0.0557, 0.7464], ["O", 0.7907, 0.6265, 0.4232], ["O", 0.0272, 0.0307, 0.0972], ["O", 0.2739, 0.5554, 0.0452], ["O", 0.1519, 0.7653, 0.0227], ["O", 0.1253, 0.0305, 0.3163], ["O", 0.2176, 0.3232, 0.7779], ["O", 0.1604, 0.0635, 0.8424], ["O", 0.7733, 0.5257, 0.1887], ["Y", 0.6556, 0.6865, 0.5545], ["Y", 0.9184, 0.7657, 0.5236], ["O", 0.6977, 0.7702, 0.1942], ["Y", 0.7586, 0.2096, 0.1818], ["O", 0.2917, 0.6843, 0.555], ["O", 0.2821, 0.5904, 0.7993], ["Y", 0.428, 0.112, 0.4087], ["Y", 0.6197, 0.041, 0.8114], ["O", 0.2121, 0.7954, 0.2652], ["O", 0.2876, 0.5413, 0.311], ["O", 0.3417, 0.9414, 0.4743], ["O", 0.1426, 0.3471, 0.0979], ["O", 0.0626, 0.6222, 0.8245], ["O", 0.8414, 0.6331, 0.9031], ["O", 0.9576, 0.813, 0.3503], ["O", 0.9234, 0.1252, 0.8921], ["O", 0.8981, 0.2976, 0.0958], ["O", 0.7831, 0.0266, 0.1699], ["Y", 0.1387, 0.3024, 0.606], ["Y", 0.8703, 0.6872, 0.2374], ["O", 0.4902, 0.0155, 0.2259], ["O", 0.2662, 0.1006, 0.0448], ["O", 0.4948, 0.2635, 0.5349], ["O", 0.6394, 0.23, 0.7876], ["Y", 0.4468, 0.1623, 0.1059], ["O", 0.5845, 0.4899, 0.5278], ["Y", 0.3758, 0.2334, 0.6922], ["Y", 0.7146, 0.4695, 0.3606], ["Y", 0.6706, 0.702, 0.8547], ["Hf", 0.7317, 0.0252, 0.5428], ["O", 0.0402, 0.1379, 0.5989], ["O", 0.7971, 0.6927, 0.6759], ["O", 0.7496, 0.862, 0.483], ["O", 0.2747, 0.17, 0.5413], ["Y", 0.6119, 0.8818, 0.3284], ["O", 0.6857, 0.8929, 0.9249], ["O", 0.4905, 0.0467, 0.9589], ["Y", 0.4252, 0.4065, 0.4121], ["Y", 0.1614, 0.0155, 0.4956], ["O", 0.4805, 0.3934, 0.7424]]}, "structure_after_r2scan": {"lattice_angstrom": [[11.607, -0.062, 0.098], [-0.062, 11.388, -0.153], [0.098, -0.153, 11.424]], "sites_fractional": [["Y", 0.1509, 0.4643, 0.8991], ["O", 0.5311, 0.692, 0.7111], ["Y", 0.8378, 0.4737, 0.0075], ["O", 0.83, 0.324, 0.329], ["Y", 0.5338, 0.8907, 0.0688], ["O", 0.4792, 0.7679, 0.226], ["O", 0.9563, 0.3588, 0.6327], ["O", 0.3474, 0.8873, 0.0232], ["O", 0.5195, 0.7144, 0.9844], ["Y", 0.911, 0.5396, 0.7252], ["Hf", 0.9894, 0.7261, 0.9611], ["Y", 0.1633, 0.7275, 0.6976], ["O", 0.9906, 0.5781, 0.0792], ["O", 0.6075, 0.938, 0.6559], ["Y", 0.8485, 0.2573, 0.7647], ["O", 0.8583, 0.0669, 0.4209], ["O", 0.8116, 0.0547, 0.7022], ["Y", 0.3568, 0.7462, 0.3711], ["Y", 0.862, 0.9704, 0.9967], ["O", 0.5199, 0.7776, 0.4678], ["O", 0.9671, 0.8659, 0.8625], ["O", 0.6207, 0.248, 0.0661], ["Y", 0.4346, 0.8698, 0.6304], ["Y", 0.3998, 0.553, 0.6675], ["Y", 0.5638, 0.3618, 0.9233], ["O", 0.0375, 0.62, 0.5855], ["Y", 0.0881, 0.1775, 0.989], ["Y", 0.1939, 0.9439, 0.1432], ["O", 0.0692, 0.8741, 0.6071], ["O", 0.649, 0.5206, 0.9772], ["O", 0.3903, 0.2658, 0.2819], ["O", 0.7427, 0.4338, 0.7376], ["O", 0.5413, 0.49, 0.2828], ["O", 0.306, 0.8438, 0.7891], ["Y", 0.9125, 0.2421, 0.4768], ["Hf", 0.3204, 0.0023, 0.8875], ["O", 0.4045, 0.3317, 0.0153], ["Hf", 0.6247, 0.3471, 0.6392], ["Y", 0.1544, 0.6474, 0.1772], ["Y", 0.9411, 0.9764, 0.2683], ["Y", 0.3048, 0.4039, 0.1536], ["O", 0.0332, 0.5674, 0.3054], ["Y", 0.9953, 0.392, 0.2305], ["O", 0.0733, 0.3499, 0.4095], ["O", 0.7438, 0.2363, 0.5702], ["Y", 0.1467, 0.5313, 0.4508], ["Y", 0.0036, 0.0101, 0.7419], ["Y", 0.5909, 0.6187, 0.1469], ["Y", 0.3322, 0.7103, 0.9454], ["O", 0.5987, 0.0487, 0.4399], ["O", 0.9212, 0.819, 0.1024], ["O", 0.9586, 0.4009, 0.8686], ["O", 0.2873, 0.4304, 0.5491], ["O", 0.4175, 0.0576, 0.7447], ["O", 0.794, 0.6254, 0.4254], ["O", 0.0291, 0.0339, 0.0925], ["O", 0.269, 0.5562, 0.0475], ["O", 0.1511, 0.7683, 0.0257], ["O", 0.1201, 0.0308, 0.3121], ["O", 0.2106, 0.321, 0.7767], ["O", 0.1666, 0.0621, 0.8364], ["O", 0.771, 0.5235, 0.1903], ["Y", 0.6576, 0.692, 0.5584], ["Y", 0.9206, 0.7622, 0.5232], ["O", 0.7022, 0.7669, 0.2007], ["Y", 0.755, 0.2133, 0.1809], ["O", 0.2955, 0.6851, 0.5592], ["O", 0.2797, 0.589, 0.8005], ["Y", 0.4284, 0.1104, 0.4087], ["Y", 0.6214, 0.04, 0.8127], ["O", 0.2182, 0.8, 0.2658], ["O", 0.2863, 0.544, 0.3111], ["O", 0.3435, 0.9373, 0.4706], ["O", 0.1367, 0.3505, 0.0924], ["O", 0.0626, 0.6225, 0.8272], ["O", 0.842, 0.6377, 0.9054], ["O", 0.963, 0.8123, 0.35], ["O", 0.9291, 0.1282, 0.8882], ["O", 0.8921, 0.3013, 0.0941], ["O", 0.7845, 0.0317, 0.1648], ["Y", 0.1376, 0.2977, 0.6003], ["Y", 0.8712, 0.686, 0.2372], ["O", 0.4952, 0.0212, 0.227], ["O", 0.2674, 0.1033, 0.0435], ["O", 0.4921, 0.2633, 0.5329], ["O", 0.6439, 0.2311, 0.7906], ["Y", 0.4473, 0.1656, 0.1076], ["O", 0.586, 0.488, 0.5301], ["Y", 0.3698, 0.2329, 0.6919], ["Y", 0.7122, 0.4707, 0.3625], ["Y", 0.6717, 0.7011, 0.856], ["Hf", 0.7318, 0.025, 0.5441], ["O", 0.0397, 0.1317, 0.5896], ["O", 0.7992, 0.6947, 0.6776], ["O", 0.7517, 0.8592, 0.4815], ["O", 0.2732, 0.1641, 0.5403], ["Y", 0.6114, 0.8797, 0.331], ["O", 0.6873, 0.8951, 0.9271], ["O", 0.4907, 0.0464, 0.9575], ["Y", 0.4268, 0.4065, 0.412], ["Y", 0.1617, 0.0067, 0.488], ["O", 0.4801, 0.3909, 0.7447]]}, "run_times": ["r²SCAN and HSE06 on the channel's crystal in our DFT code (8 atoms): 52 s on 16 vCPUs (AMD EPYC).", "melt, quench and vibrations of the glass with PET-MAD, 6 runs (102 atoms): 1,525 to 1,653 s each on 4 vCPUs (AMD EPYC).", "r²SCAN relaxation of the glass in our DFT code, 6 runs (102 atoms): 103 to 610 s each on 16 vCPUs (AMD EPYC, Intel Xeon).", "levels of the glass in our DFT code, once with HSE06 and twice with dielectric-dependent PBE0, 6 runs (102 atoms): 237 to 523 s each on 16 vCPUs (AMD EPYC).", "melt and quench of the insulator on the channel with PET-MAD, 10 runs (248 atoms): 1,187 to 2,760 s each on 16 vCPUs (AMD EPYC).", "r²SCAN relaxation of the stack in our DFT code, 10 runs (248 atoms): 306 to 734 s each on 16 vCPUs (AMD EPYC, Intel Xeon)."]}